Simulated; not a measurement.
{"formula": "InGa7Sb8", "space_group": "F-43m", "property": "phonon-limited carrier mobility", "of": {"carriers": "electrons"}, "method": {"name": "An attempt at the Boltzmann equation with all phonons and electron–phonon matrix elements in PBEsol at the structure given", "program": "ABINIT 10.8.3"}, "notes": ["The remaining notes are on the crystal's structure and ground state.", "With spin–orbit coupling a gap in r²SCAN+rVV10 is usually too narrow, so it needn't be nearer the real one than the gap without."], "caution": "Some of these results are doubtful; see the notes after them.", "structure": {"cell": {"a": 12.317}, "sites": [["In", "4a", 0, 0, 0], ["Ga", "4b", 0.5, 0.5, 0.5], ["Ga", "24g", 0.0002, 0.25, 0.25], ["Sb", "16e", 0.375, 0.375, 0.375], ["Sb", "16e", 0.8707, 0.8707, 0.8707]], "relaxed_in": "r²SCAN+rVV10", "starting_structure": "an ordered model of a disordered alloy, made by putting other elements into a structure from the Materials Project or the Crystallography Open Database and relaxing it with the learned potential PET-OMat"}, "values": {"drift_mobility_300K_cm2_per_V_s": null}, "ground_state": {"method": "r²SCAN+rVV10", "program": "our DFT code", "energy_above_hull_meV_per_atom": 10, "magnetic_order": "none"}, "notes_on_the_results": {"notes": ["No value is given, since we calculate the scattering in PBEsol, in which this crystal's valence and conduction bands overlap or lie under 0.1 eV apart, or else meet once spin–orbit coupling is added.", "The remaining notes are on the crystal's structure and ground state.", "In r²SCAN+rVV10, a gap as narrow as this crystal's is often half the real one, or less."], "on_the_method": {"known_error": "It leaves out defects, dopants, polarons and two-phonon scattering, and our tests, in which ten mobilities came out 0.7 to 3.2 times those measured, had no run that failed a check, as this one did."}}, "run_times": {"this_property": ["ABINIT, PBEsol search for band valleys with its ground state (16 atoms): 25 min on 32 vCPUs (AMD EPYC)."]}}